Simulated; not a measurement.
{"formula": "Co3N", "space_group": "P6_322", "property": "altermagnetism and spin splitting", "method": {"name": "r²SCAN", "program": "dft", "known_error": "Its classing of a given order agreed with a second analysis for all 137 antiferromagnets in our tests, so it is as sure as the calculated order and structure."}, "notes": ["The remaining notes are on the crystal's structure and ground state.", "r²SCAN can give a metal moments that are too large, or that the real one lacks, and can choose the wrong order.", "r²SCAN puts the magnetic metals Cr, Fe and Co too low in energy beside many of their compounds, so this crystal's energy above the hull may be too high."], "caution": "The crystal's structure or ground state is in some doubt; see the notes after the results.", "values": {"is_altermagnet": false, "largest_spin_moment_within_a_sphere_μB": 1.35, "best_other_order_less_best_altermagnet_meV_per_magnetic_atom": -34}, "structure": {"cell": {"a": 4.538, "c": 4.339}, "sites": [["Co", "6g", 0.3263, 0, 0], ["N", "2c", "1/3", "2/3", 0.25]], "relaxed_in": "r²SCAN", "starting_structure": "a calculated one from the Materials Cloud three-dimensional crystals database, as copied in the data set Massive Atomic Diversity"}, "ground_state": {"method": "r²SCAN", "program": "dft", "energy_above_hull_meV_per_atom": 174, "magnetic_order": "antiferromagnetic"}, "notes_on_the_results": {"notes": ["In the calculated order, spins are parallel out to 2.56 Å, and opposed in half of the Co–Co pairs at 2.63 Å and in none at 2.65 Å. The real crystal's pattern can be another.", "It isn't an altermagnet, since a translation takes one spin's atoms to the other's, which makes the two spins' bands the same at every k-point. Of the orders that were searched, the best altermagnet lies 34 meV per Co higher. That compares the best order of each sort on the structure and k-points of the search's rougher runs, and so leaves out what each gains by relaxing.", "The remaining notes are on the crystal's structure and ground state.", "In its magnetic order, a distortion shifts atoms by up to 0.03 Å, which is averaged out in the structure that is given."]}}